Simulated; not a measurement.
{"formula": "Na2CaMnBr6", "space_group": "R3", "property": "band gap", "method": {"name": "HSE06, without phonons or spin–orbit coupling", "program": "dft"}, "notes": ["Whether the gap is direct is judged in the zone of the magnetic cell, which is twice as large as the crystal's primitive cell and folds its bands.", "Excitations within a partly filled d shell can absorb light far below this gap.", "The remaining notes are on the crystal's structure and ground state.", "r²SCAN+U+rVV10 can choose the wrong magnetic order, or give one to a crystal that really has none."], "caution": "The crystal's structure or ground state is in some doubt; see the notes after the results.", "structure": {"cell": {"a": 7.166, "c": 19.231}, "sites": [["Na", "3a", 0, 0, 0], ["Na", "3a", 0, 0, 0.4977], ["Ca", "3a", 0, 0, 0.1956], ["Mn", "3a", 0, 0, 0.694], ["Br", "9b", 0.0013, 0.3668, 0.4346], ["Br", "9b", 0.0421, 0.6836, 0.2727]], "relaxed_in": "r²SCAN+U+rVV10 (U = 1.7 eV on Mn)", "starting_structure": "a calculated one from the Alexandria database"}, "values": {"band_gap_eV": 5.24, "gap_type": "indirect, but nearly direct", "least_direct_gap_eV": 5.25, "sizes_of_the_largest_moments_within_atomic_spheres_μB": {"Mn": 4.57}}, "ground_state": {"method": "r²SCAN+U+rVV10", "program": "dft", "energy_above_hull_meV_per_atom": 29, "band_gap_eV": 4.6, "magnetic_order": "antiferromagnetic", "kind_of_order_is_decided_in_this_method": false}, "notes_on_the_results": {"notes": ["The remaining notes are on the crystal's structure and ground state.", "The magnetic order is undecided, since the lowest states are too close to rank with confidence. The spins lie 7.2 Å or more apart and hardly couple, so they would be paramagnetic at all but the lowest temperatures.", "The gap depends on the order: in r²SCAN+U+rVV10 and on the same k-points, another state, with a net moment of 5.0 μB per formula unit, has a gap that is 0.20 eV narrower."], "on_the_method": {"known_error": "We have no test on such salts of divalent manganese, and in our tests on ten ionic halides without moments, to which it gave 4 to 6 eV, HSE06 was 1.1 to 2.6 eV narrower than the measured band gap."}}, "run_times": {"this_property": ["HSE06 single point with band energies (20 atoms, 16 k-points, bands at 3 k-points, spin-polarised): 2.6 min on 16 vCPUs (Intel Xeon)."]}}